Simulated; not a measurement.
{"series": "On InF₃(01-12), one In atom takes one I after another", "what_changes": "their number", "about": "These values are gathered from the members' own records, and the series may have further members that aren't given here. A pair of members is compared in the methods that have both. The methods disagree on it if two put it in opposite orders, each by more than any stated margin, and it's otherwise too close to tell if one is within that margin. Signs are counted likewise. A percentage is null where the mean size is within the margin. Agreement between methods doesn't show that they're right.", "quantities": [{"quantity": "the energy to take up the last ligand from its acid, in eV", "methods_and_checks": ["A model of a step in thermal atomic layer etching. Materials and reagents are varied systematically, so this pair needn't be a known or workable etch. Each value is the energy of its equation's right side less the left, so a large positive one is a very unfavourable step. What isn't in square brackets is a gas. Each gas is the one written molecule, though some would condense or form dimers, as those of Al and Ga do strongly. Plane-wave PAW DFT, with no zero-point terms. Learned potentials proposed the structures, r²SCAN+rVV10 converged them, and any other method is a single point on those. RPBE has no dispersion term, so can put a state that dispersion binds, as it does a large adsorbed molecule, far too high. This sort missed our check against the temperatures at which chlorosilanes and TiCl₄ begin to etch fluoride powders, which tests only an order. Over 17 cases, the energy of an atom's whole removal from one flat face in r²SCAN+rVV10 put 28 of 38 like pairs (74%) in the measured order, where the mark was 75% and chance gives 50%. Those cases rest on seven slabs, and no other ligand or sort of surface was tested. With two or more ligands on the atom, one search alone can miss a far lower form. "], "members": [{"member": "1", "note": "[surface] + HI → [In with 1 I] + HF.", "r²SCAN+rVV10": -0.6, "HSE06-D3(BJ)": -0.82, "rev-vdW-DF2": -0.65, "RPBE": -0.44, "ωB97M-V": -0.6}, {"member": "2", "note": "[In with 1 I] + HI → [In with 2 I] + HF. By a learned potential, the surface with 2 I on its In atom and 2 F fewer is metastable by about 0.7 eV.", "r²SCAN+rVV10": 0.02, "HSE06-D3(BJ)": -0.21, "rev-vdW-DF2": -0.08, "RPBE": 0.24, "ωB97M-V": -0.01}, {"member": "3", "note": "[In with 2 I] + HI → [In with 3 I] + HF. With 3 I, 1 of the surface's own F has gone to a new site, and that state's energy includes this, on which the methods can differ much. By a learned potential, the surface with 3 I on its In atom and 3 F fewer is metastable by about 0.8 eV.", "r²SCAN+rVV10": 0.05, "HSE06-D3(BJ)": -0.01, "rev-vdW-DF2": 0.1, "RPBE": 0.54, "ωB97M-V": 0.06}], "agreement": {"margin": 0.03, "all methods but RPBE": {"on_each_member's_sign": {"agree": 1, "disagree": 0, "too_close_to_tell": 2}, "on_each_pair's_order": {"agree": 2, "disagree": 0, "too_close_to_tell": 1}}, "all methods": {"on_each_member's_sign": {"agree": 1, "disagree": 1, "too_close_to_tell": 1}, "on_each_pair's_order": {"agree": 2, "disagree": 0, "too_close_to_tell": 1}}, "HSE06-D3(BJ) against r²SCAN+rVV10": {"on_each_member's_sign": {"agree": 1, "disagree": 0, "too_close_to_tell": 2}, "on_each_pair's_order": {"agree": 2, "disagree": 0, "too_close_to_tell": 1}, "mean_difference": -0.17, "mean_absolute_difference_as_percent_of_the_mean_size": 76.1, "mean_absolute_difference_in_changes_between_members_as_percent_of_their_mean_size": 26.2}, "rev-vdW-DF2 against r²SCAN+rVV10": {"on_each_member's_sign": {"agree": 2, "disagree": 0, "too_close_to_tell": 1}, "on_each_pair's_order": {"agree": 2, "disagree": 0, "too_close_to_tell": 1}, "mean_difference": -0.0333, "mean_absolute_difference_as_percent_of_the_mean_size": 29.9, "mean_absolute_difference_in_changes_between_members_as_percent_of_their_mean_size": 23.1}, "ωB97M-V against r²SCAN+rVV10": {"on_each_member's_sign": {"agree": 2, "disagree": 0, "too_close_to_tell": 1}, "on_each_pair's_order": {"agree": 2, "disagree": 0, "too_close_to_tell": 1}, "mean_difference": -0.00667, "mean_absolute_difference_as_percent_of_the_mean_size": 6.0, "mean_absolute_difference_in_changes_between_members_as_percent_of_their_mean_size": 6.2}, "RPBE against r²SCAN+rVV10": {"on_each_member's_sign": {"agree": 2, "disagree": 0, "too_close_to_tell": 1}, "on_each_pair's_order": {"agree": 2, "disagree": 0, "too_close_to_tell": 1}, "mean_difference": 0.29, "mean_absolute_difference_as_percent_of_the_mean_size": 129.9, "mean_absolute_difference_in_changes_between_members_as_percent_of_their_mean_size": 50.8}}}, {"quantity": "the energy for the atom to leave with its ligands, in eV", "methods_and_checks": ["A model of a step in thermal atomic layer etching. Materials and reagents are varied systematically, so this pair needn't be a known or workable etch. Each value is the energy of its equation's right side less the left, so a large positive one is a very unfavourable step. What isn't in square brackets is a gas. Each gas is the one written molecule, though some would condense or form dimers, as those of Al and Ga do strongly. Plane-wave PAW DFT, with no zero-point terms. Learned potentials proposed the structures, r²SCAN+rVV10 converged them, and any other method is a single point on those. RPBE has no dispersion term, so can put a state that dispersion binds, as it does a large adsorbed molecule, far too high. This sort missed our check against the temperatures at which chlorosilanes and TiCl₄ begin to etch fluoride powders, which tests only an order. Over 17 cases, the energy of an atom's whole removal from one flat face in r²SCAN+rVV10 put 28 of 38 like pairs (74%) in the measured order, where the mark was 75% and chance gives 50%. Those cases rest on seven slabs, and no other ligand or sort of surface was tested. With two or more ligands on the atom, one search alone can miss a far lower form. "], "members": [{"member": "1", "note": "[In with 1 I] → [vacancy] + InF₂I.", "r²SCAN+rVV10": 4.4, "HSE06-D3(BJ)": 4.07, "rev-vdW-DF2": 3.48, "RPBE": 1.94, "ωB97M-V": 4.21}, {"member": "2", "note": "[In with 2 I] → [vacancy] + InFI₂. By a learned potential, the surface with 2 I on its In atom and 2 F fewer is metastable by about 0.7 eV.", "r²SCAN+rVV10": 3.43, "HSE06-D3(BJ)": 3.21, "rev-vdW-DF2": 2.65, "RPBE": 0.82, "ωB97M-V": 3.27}, {"member": "3", "note": "[In with 3 I] → [vacancy] + InI₃. With 3 I, 1 of the surface's own F has gone to a new site, and that state's energy includes this, on which the methods can differ much. By a learned potential, the surface with 3 I on its In atom and 3 F fewer is metastable by about 0.8 eV.", "r²SCAN+rVV10": 2.5, "HSE06-D3(BJ)": 2.17, "rev-vdW-DF2": 1.71, "RPBE": -0.53, "ωB97M-V": 2.31}], "agreement": {"margin": 0.03, "all methods but RPBE": {"on_each_member's_sign": {"agree": 3, "disagree": 0}, "on_each_pair's_order": {"agree": 3, "disagree": 0}}, "all methods": {"on_each_member's_sign": {"agree": 2, "disagree": 1}, "on_each_pair's_order": {"agree": 3, "disagree": 0}}, "HSE06-D3(BJ) against r²SCAN+rVV10": {"on_each_member's_sign": {"agree": 3, "disagree": 0}, "on_each_pair's_order": {"agree": 3, "disagree": 0}, "mean_difference": -0.293, "mean_absolute_difference_as_percent_of_the_mean_size": 8.5, "mean_absolute_difference_in_changes_between_members_as_percent_of_their_mean_size": 5.8}, "rev-vdW-DF2 against r²SCAN+rVV10": {"on_each_member's_sign": {"agree": 3, "disagree": 0}, "on_each_pair's_order": {"agree": 3, "disagree": 0}, "mean_difference": -0.83, "mean_absolute_difference_as_percent_of_the_mean_size": 24.1, "mean_absolute_difference_in_changes_between_members_as_percent_of_their_mean_size": 7.4}, "ωB97M-V against r²SCAN+rVV10": {"on_each_member's_sign": {"agree": 3, "disagree": 0}, "on_each_pair's_order": {"agree": 3, "disagree": 0}, "mean_difference": -0.18, "mean_absolute_difference_as_percent_of_the_mean_size": 5.2, "mean_absolute_difference_in_changes_between_members_as_percent_of_their_mean_size": 1.6}, "RPBE against r²SCAN+rVV10": {"on_each_member's_sign": {"agree": 2, "disagree": 1}, "on_each_pair's_order": {"agree": 3, "disagree": 0}, "mean_difference": -2.7, "mean_absolute_difference_as_percent_of_the_mean_size": 78.4, "mean_absolute_difference_in_changes_between_members_as_percent_of_their_mean_size": 30.0}}}, {"quantity": "the energy of the whole removal from this site, in eV", "methods_and_checks": ["A model of a step in thermal atomic layer etching. Materials and reagents are varied systematically, so this pair needn't be a known or workable etch. Each value is the energy of its equation's right side less the left, so a large positive one is a very unfavourable step. What isn't in square brackets is a gas. Each gas is the one written molecule, though some would condense or form dimers, as those of Al and Ga do strongly. Plane-wave PAW DFT, with no zero-point terms. Learned potentials proposed the structures, r²SCAN+rVV10 converged them, and any other method is a single point on those. RPBE has no dispersion term, so can put a state that dispersion binds, as it does a large adsorbed molecule, far too high. This sort missed our check against the temperatures at which chlorosilanes and TiCl₄ begin to etch fluoride powders, which tests only an order. Over 17 cases, the energy of an atom's whole removal from one flat face in r²SCAN+rVV10 put 28 of 38 like pairs (74%) in the measured order, where the mark was 75% and chance gives 50%. Those cases rest on seven slabs, and no other ligand or sort of surface was tested. With two or more ligands on the atom, one search alone can miss a far lower form. "], "members": [{"member": "1", "note": "[surface] + HI → [vacancy] + InF₂I + HF.", "r²SCAN+rVV10": 3.8, "HSE06-D3(BJ)": 3.25, "rev-vdW-DF2": 2.83, "RPBE": 1.5, "ωB97M-V": 3.61}, {"member": "2", "note": "[surface] + 2 HI → [vacancy] + InFI₂ + 2 HF.", "r²SCAN+rVV10": 2.85, "HSE06-D3(BJ)": 2.18, "rev-vdW-DF2": 1.92, "RPBE": 0.62, "ωB97M-V": 2.66}, {"member": "3", "note": "[surface] + 3 HI → [vacancy] + InI₃ + 3 HF.", "r²SCAN+rVV10": 1.97, "HSE06-D3(BJ)": 1.14, "rev-vdW-DF2": 1.08, "RPBE": -0.19, "ωB97M-V": 1.75}], "agreement": {"margin": 0.03, "all methods but RPBE": {"on_each_member's_sign": {"agree": 3, "disagree": 0}, "on_each_pair's_order": {"agree": 3, "disagree": 0}}, "all methods": {"on_each_member's_sign": {"agree": 2, "disagree": 1}, "on_each_pair's_order": {"agree": 3, "disagree": 0}}, "HSE06-D3(BJ) against r²SCAN+rVV10": {"on_each_member's_sign": {"agree": 3, "disagree": 0}, "on_each_pair's_order": {"agree": 3, "disagree": 0}, "mean_difference": -0.683, "mean_absolute_difference_as_percent_of_the_mean_size": 23.8, "mean_absolute_difference_in_changes_between_members_as_percent_of_their_mean_size": 15.3}, "rev-vdW-DF2 against r²SCAN+rVV10": {"on_each_member's_sign": {"agree": 3, "disagree": 0}, "on_each_pair's_order": {"agree": 3, "disagree": 0}, "mean_difference": -0.93, "mean_absolute_difference_as_percent_of_the_mean_size": 32.4, "mean_absolute_difference_in_changes_between_members_as_percent_of_their_mean_size": 4.4}, "ωB97M-V against r²SCAN+rVV10": {"on_each_member's_sign": {"agree": 3, "disagree": 0}, "on_each_pair's_order": {"agree": 3, "disagree": 0}, "mean_difference": -0.2, "mean_absolute_difference_as_percent_of_the_mean_size": 7.0, "mean_absolute_difference_in_changes_between_members_as_percent_of_their_mean_size": 1.6}, "RPBE against r²SCAN+rVV10": {"on_each_member's_sign": {"agree": 2, "disagree": 1}, "on_each_pair's_order": {"agree": 3, "disagree": 0}, "mean_difference": -2.23, "mean_absolute_difference_as_percent_of_the_mean_size": 77.6, "mean_absolute_difference_in_changes_between_members_as_percent_of_their_mean_size": 7.7}}}, {"quantity": "the energy of the whole removal from the bulk crystal, in eV", "methods_and_checks": ["A model of a step in thermal atomic layer etching. Materials and reagents are varied systematically, so this pair needn't be a known or workable etch. Each value is the energy of its equation's right side less the left, so a large positive one is a very unfavourable step. What isn't in square brackets is a gas. Each gas is the one written molecule, though some would condense or form dimers, as those of Al and Ga do strongly. Plane-wave PAW DFT, with no zero-point terms. Learned potentials proposed the structures, r²SCAN+rVV10 converged them, and any other method is a single point on those. RPBE has no dispersion term, so can put a state that dispersion binds, as it does a large adsorbed molecule, far too high. This sort missed our check against the temperatures at which chlorosilanes and TiCl₄ begin to etch fluoride powders, which tests only an order. Over 17 cases, the energy of an atom's whole removal from one flat face in r²SCAN+rVV10 put 28 of 38 like pairs (74%) in the measured order, where the mark was 75% and chance gives 50%. Those cases rest on seven slabs, and no other ligand or sort of surface was tested. With two or more ligands on the atom, one search alone can miss a far lower form. "], "members": [{"member": "1", "note": "[In's share of the crystal] + HI → InF₂I + HF.", "r²SCAN+rVV10": 2.61, "HSE06-D3(BJ)": 2.17, "rev-vdW-DF2": 1.92, "RPBE": 0.95, "ωB97M-V": 2.45}, {"member": "2", "note": "[In's share of the crystal] + 2 HI → InFI₂ + 2 HF.", "r²SCAN+rVV10": 1.66, "HSE06-D3(BJ)": 1.1, "rev-vdW-DF2": 1.01, "RPBE": 0.08, "ωB97M-V": 1.49}, {"member": "3", "note": "[In's share of the crystal] + 3 HI → InI₃ + 3 HF.", "r²SCAN+rVV10": 0.78, "HSE06-D3(BJ)": 0.06, "rev-vdW-DF2": 0.17, "RPBE": -0.73, "ωB97M-V": 0.59}], "agreement": {"margin": 0.03, "all methods but RPBE": {"on_each_member's_sign": {"agree": 3, "disagree": 0}, "on_each_pair's_order": {"agree": 3, "disagree": 0}}, "all methods": {"on_each_member's_sign": {"agree": 2, "disagree": 1}, "on_each_pair's_order": {"agree": 3, "disagree": 0}}, "HSE06-D3(BJ) against r²SCAN+rVV10": {"on_each_member's_sign": {"agree": 3, "disagree": 0}, "on_each_pair's_order": {"agree": 3, "disagree": 0}, "mean_difference": -0.573, "mean_absolute_difference_as_percent_of_the_mean_size": 34.1, "mean_absolute_difference_in_changes_between_members_as_percent_of_their_mean_size": 15.3}, "rev-vdW-DF2 against r²SCAN+rVV10": {"on_each_member's_sign": {"agree": 3, "disagree": 0}, "on_each_pair's_order": {"agree": 3, "disagree": 0}, "mean_difference": -0.65, "mean_absolute_difference_as_percent_of_the_mean_size": 38.6, "mean_absolute_difference_in_changes_between_members_as_percent_of_their_mean_size": 4.4}, "ωB97M-V against r²SCAN+rVV10": {"on_each_member's_sign": {"agree": 3, "disagree": 0}, "on_each_pair's_order": {"agree": 3, "disagree": 0}, "mean_difference": -0.173, "mean_absolute_difference_as_percent_of_the_mean_size": 10.3, "mean_absolute_difference_in_changes_between_members_as_percent_of_their_mean_size": 1.6}, "RPBE against r²SCAN+rVV10": {"on_each_member's_sign": {"agree": 2, "disagree": 1}, "on_each_pair's_order": {"agree": 3, "disagree": 0}, "mean_difference": -1.58, "mean_absolute_difference_as_percent_of_the_mean_size": 94.1, "mean_absolute_difference_in_changes_between_members_as_percent_of_their_mean_size": 8.2}}}, {"quantity": "the energy to take up the last ligand from another reagent, in eV", "methods_and_checks": ["A model of a step in thermal atomic layer etching. Materials and reagents are varied systematically, so this pair needn't be a known or workable etch. Each value is the energy of its equation's right side less the left, so a large positive one is a very unfavourable step. What isn't in square brackets is a gas. Each gas is the one written molecule, though some would condense or form dimers, as those of Al and Ga do strongly. Plane-wave PAW DFT, with no zero-point terms. Learned potentials proposed the structures, r²SCAN+rVV10 converged them, and any other method is a single point on those. RPBE has no dispersion term, so can put a state that dispersion binds, as it does a large adsorbed molecule, far too high. This sort missed our check against the temperatures at which chlorosilanes and TiCl₄ begin to etch fluoride powders, which tests only an order. Over 17 cases, the energy of an atom's whole removal from one flat face in r²SCAN+rVV10 put 28 of 38 like pairs (74%) in the measured order, where the mark was 75% and chance gives 50%. Those cases rest on seven slabs, and no other ligand or sort of surface was tested. With two or more ligands on the atom, one search alone can miss a far lower form. "], "members": [{"member": "1", "note": "[surface] + SiI₄ → [In with 1 I] + SiFI₃.", "r²SCAN+rVV10": -1.17, "HSE06-D3(BJ)": -1.19, "rev-vdW-DF2": -1.15, "RPBE": -0.93, "ωB97M-V": -1.17}, {"member": "2", "note": "[In with 1 I] + SiI₄ → [In with 2 I] + SiFI₃. By a learned potential, the surface with 2 I on its In atom and 2 F fewer is metastable by about 0.7 eV.", "r²SCAN+rVV10": -0.56, "HSE06-D3(BJ)": -0.58, "rev-vdW-DF2": -0.58, "RPBE": -0.24, "ωB97M-V": -0.59}, {"member": "3", "note": "[In with 2 I] + SiI₄ → [In with 3 I] + SiFI₃. With 3 I, 1 of the surface's own F has gone to a new site, and that state's energy includes this, on which the methods can differ much. By a learned potential, the surface with 3 I on its In atom and 3 F fewer is metastable by about 0.8 eV.", "r²SCAN+rVV10": -0.53, "HSE06-D3(BJ)": -0.38, "rev-vdW-DF2": -0.4, "RPBE": 0.06, "ωB97M-V": -0.52}], "agreement": {"margin": 0.03, "all methods but RPBE": {"on_each_member's_sign": {"agree": 3, "disagree": 0}, "on_each_pair's_order": {"agree": 2, "disagree": 0, "too_close_to_tell": 1}}, "all methods": {"on_each_member's_sign": {"agree": 2, "disagree": 1}, "on_each_pair's_order": {"agree": 2, "disagree": 0, "too_close_to_tell": 1}}, "HSE06-D3(BJ) against r²SCAN+rVV10": {"on_each_member's_sign": {"agree": 3, "disagree": 0}, "on_each_pair's_order": {"agree": 2, "disagree": 0, "too_close_to_tell": 1}, "mean_difference": 0.0367, "mean_absolute_difference_as_percent_of_the_mean_size": 8.4, "mean_absolute_difference_in_changes_between_members_as_percent_of_their_mean_size": 26.6}, "rev-vdW-DF2 against r²SCAN+rVV10": {"on_each_member's_sign": {"agree": 3, "disagree": 0}, "on_each_pair's_order": {"agree": 2, "disagree": 0, "too_close_to_tell": 1}, "mean_difference": 0.0433, "mean_absolute_difference_as_percent_of_the_mean_size": 7.5, "mean_absolute_difference_in_changes_between_members_as_percent_of_their_mean_size": 23.4}, "ωB97M-V against r²SCAN+rVV10": {"on_each_member's_sign": {"agree": 3, "disagree": 0}, "on_each_pair's_order": {"agree": 2, "disagree": 0, "too_close_to_tell": 1}, "mean_difference": -0.00667, "mean_absolute_difference_as_percent_of_the_mean_size": 1.8, "mean_absolute_difference_in_changes_between_members_as_percent_of_their_mean_size": 6.2}, "RPBE against r²SCAN+rVV10": {"on_each_member's_sign": {"agree": 2, "disagree": 1}, "on_each_pair's_order": {"agree": 2, "disagree": 0, "too_close_to_tell": 1}, "mean_difference": 0.383, "mean_absolute_difference_as_percent_of_the_mean_size": 50.9, "mean_absolute_difference_in_changes_between_members_as_percent_of_their_mean_size": 54.7}}}, {"quantity": "the energy of the whole removal from this site by that reagent, in eV", "methods_and_checks": ["A model of a step in thermal atomic layer etching. Materials and reagents are varied systematically, so this pair needn't be a known or workable etch. Each value is the energy of its equation's right side less the left, so a large positive one is a very unfavourable step. What isn't in square brackets is a gas. Each gas is the one written molecule, though some would condense or form dimers, as those of Al and Ga do strongly. Plane-wave PAW DFT, with no zero-point terms. Learned potentials proposed the structures, r²SCAN+rVV10 converged them, and any other method is a single point on those. RPBE has no dispersion term, so can put a state that dispersion binds, as it does a large adsorbed molecule, far too high. This sort missed our check against the temperatures at which chlorosilanes and TiCl₄ begin to etch fluoride powders, which tests only an order. Over 17 cases, the energy of an atom's whole removal from one flat face in r²SCAN+rVV10 put 28 of 38 like pairs (74%) in the measured order, where the mark was 75% and chance gives 50%. Those cases rest on seven slabs, and no other ligand or sort of surface was tested. With two or more ligands on the atom, one search alone can miss a far lower form. "], "members": [{"member": "1", "note": "[surface] + SiI₄ → [vacancy] + InF₂I + SiFI₃.", "r²SCAN+rVV10": 3.23, "HSE06-D3(BJ)": 2.88, "rev-vdW-DF2": 2.33, "RPBE": 1.02, "ωB97M-V": 3.04}, {"member": "2", "note": "[surface] + 2 SiI₄ → [vacancy] + InFI₂ + 2 SiFI₃.", "r²SCAN+rVV10": 1.71, "HSE06-D3(BJ)": 1.43, "rev-vdW-DF2": 0.92, "RPBE": -0.34, "ωB97M-V": 1.51}, {"member": "3", "note": "[surface] + 3 SiI₄ → [vacancy] + InI₃ + 3 SiFI₃.", "r²SCAN+rVV10": 0.25, "HSE06-D3(BJ)": 0.02, "rev-vdW-DF2": -0.42, "RPBE": -1.63, "ωB97M-V": 0.03}], "agreement": {"margin": 0.03, "all methods but RPBE": {"on_each_member's_sign": {"agree": 2, "disagree": 1}, "on_each_pair's_order": {"agree": 3, "disagree": 0}}, "all methods": {"on_each_member's_sign": {"agree": 1, "disagree": 2}, "on_each_pair's_order": {"agree": 3, "disagree": 0}}, "HSE06-D3(BJ) against r²SCAN+rVV10": {"on_each_member's_sign": {"agree": 2, "disagree": 0, "too_close_to_tell": 1}, "on_each_pair's_order": {"agree": 3, "disagree": 0}, "mean_difference": -0.287, "mean_absolute_difference_as_percent_of_the_mean_size": 16.6, "mean_absolute_difference_in_changes_between_members_as_percent_of_their_mean_size": 4.0}, "rev-vdW-DF2 against r²SCAN+rVV10": {"on_each_member's_sign": {"agree": 2, "disagree": 1}, "on_each_pair's_order": {"agree": 3, "disagree": 0}, "mean_difference": -0.787, "mean_absolute_difference_as_percent_of_the_mean_size": 45.5, "mean_absolute_difference_in_changes_between_members_as_percent_of_their_mean_size": 7.7}, "ωB97M-V against r²SCAN+rVV10": {"on_each_member's_sign": {"agree": 2, "disagree": 0, "too_close_to_tell": 1}, "on_each_pair's_order": {"agree": 3, "disagree": 0}, "mean_difference": -0.203, "mean_absolute_difference_as_percent_of_the_mean_size": 11.8, "mean_absolute_difference_in_changes_between_members_as_percent_of_their_mean_size": 1.0}, "RPBE against r²SCAN+rVV10": {"on_each_member's_sign": {"agree": 1, "disagree": 2}, "on_each_pair's_order": {"agree": 3, "disagree": 0}, "mean_difference": -2.05, "mean_absolute_difference_as_percent_of_the_mean_size": 118.3, "mean_absolute_difference_in_changes_between_members_as_percent_of_their_mean_size": 11.1}}}]}